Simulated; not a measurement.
{"series": "A molecule breaks one of a surface atom's bonds (the etchant: HCl; the proton's relay: none; the surface: Si(111), with one H on each top Si atom; the site: 1; the atom's end groups at first: Cl; the kind of bond: one to the solid; the earlier steps' gas: HCl)", "what_changes": "the number of earlier steps on that atom", "about": "These values are gathered from the members' own records, and the series may have further members that aren't given here. A pair of members is compared in the methods that have both. The methods disagree on it if two put it in opposite orders, each by more than any stated margin, and it's otherwise too close to tell if one is within that margin. Signs are counted likewise. A percentage is null where the mean size is within the margin. Agreement between methods doesn't show that they're right.", "quantities": [{"quantity": "the adsorption energy, in eV", "methods_and_checks": [{"for": ["0, (*Si)₃SiCl, bond to *Si (a back bond)"], "about": "Plane-wave PAW DFT on slabs in the DFT code, with no zero-point terms. A learned potential proposed the structures, r²SCAN+rVV10 converged them, and any other method is a single point on those. Where 17 saddles from the same search were set against experiments, mostly for small molecules on silicon and metals, r²SCAN+rVV10's energy from the gas was off by 0.38 eV on average (70% of their mean size), and too low in 16. Against seven measured activation energies of eliminations from silanes, halodisilanes and germanes in the gas, r²SCAN+rVV10 with zero-point terms was off by 0.18 eV on average (8%), and missed our mark on the changes between like reactions (0.28 eV off, or about 100% of their mean size). On those molecules ωB97M-V (7%) and CCSD(T) (5%) met our marks. The highest step of one atom's removal didn't predict the measured activation energies of eight whole etches of Si and SiO₂, and missed our mark. Three of those, all by halogens or their atoms, had a stage for which no path to a stable product was found, and the other five were off by 0.8 eV on average (about 80%). RPBE has no dispersion term, so can put a state that dispersion binds, as it does a large adsorbed molecule, far too high. The methods' agreement is therefore also counted without it."}, {"for": ["1, (*Si)₂SiCl₂, bond to *Si (a back bond)", "2, (*Si)SiCl₃, bond to *Si (a back bond)"], "about": "Plane-wave PAW DFT on slabs in the DFT code, with no zero-point terms. A learned potential proposed the structures, r²SCAN+rVV10 converged them, and any other method is a single point on those. Where 17 saddles from the same search were set against experiments, mostly for small molecules on silicon and metals, r²SCAN+rVV10's energy from the gas was off by 0.38 eV on average (70% of their mean size), and too low in 16. Against seven measured activation energies of eliminations from silanes, halodisilanes and germanes in the gas, r²SCAN+rVV10 with zero-point terms was off by 0.18 eV on average (8%), and missed our mark on the changes between like reactions (0.28 eV off, or about 100% of their mean size). On those molecules ωB97M-V (7%) and CCSD(T) (5%) met our marks. The highest step of one atom's removal didn't predict the measured activation energies of eight whole etches of Si and SiO₂, and missed our mark. Three of those, all by halogens or their atoms, had a stage for which no path to a stable product was found, and the other five were off by 0.8 eV on average (about 80%). RPBE has no dispersion term, so can put a state that dispersion binds, as it does a large adsorbed molecule, far too high. The methods' agreement is therefore also counted without it. A value “on a cluster” is a hybrid's on the slab, corrected to the named method on a cluster that is cut from it, and so isn't independent of that hybrid's."}], "members": [{"member": "0, (*Si)₃SiCl, bond to *Si (a back bond)", "note": "Its own record lists a doubt.", "r²SCAN+rVV10": -0.18, "HSE06-D3(BJ)": -0.22, "rev-vdW-DF2": -0.18, "RPBE": 0.01, "ωB97M-V": -0.18}, {"member": "1, (*Si)₂SiCl₂, bond to *Si (a back bond)", "r²SCAN+rVV10": -0.21, "CCSD(T) on a cluster": -0.19, "HSE06-D3(BJ)": -0.25, "rev-vdW-DF2": -0.21, "RPBE": 0.02, "ωB97M-V": -0.2}, {"member": "2, (*Si)SiCl₃, bond to *Si (a back bond)", "note": "Its own record lists a doubt. Earlier steps left its group in a pit, and the value includes the relief of any strain there. The surface after the step has H78 on the far side of Si45 from the bond that parted.", "r²SCAN+rVV10": -0.18, "CCSD(T) on a cluster": -0.18, "HSE06-D3(BJ)": -0.21, "rev-vdW-DF2": -0.18, "RPBE": 0.04, "ωB97M-V": -0.18}], "agreement": {"margin": 0.03, "all methods but RPBE and CCSD(T) on a cluster": {"on_each_member's_sign": {"agree": 3, "disagree": 0}, "on_each_pair's_order": {"agree": 0, "disagree": 0, "too_close_to_tell": 3}}, "all methods": {"on_each_member's_sign": {"agree": 0, "disagree": 1, "too_close_to_tell": 2}, "on_each_pair's_order": {"agree": 0, "disagree": 0, "too_close_to_tell": 3}}, "HSE06-D3(BJ) against r²SCAN+rVV10": {"on_each_member's_sign": {"agree": 3, "disagree": 0}, "on_each_pair's_order": {"agree": 0, "disagree": 0, "too_close_to_tell": 3}, "mean_difference": -0.0367, "mean_absolute_difference_as_percent_of_the_mean_size": 19.3, "mean_absolute_difference_in_changes_between_members_as_percent_of_their_mean_size": null}, "rev-vdW-DF2 against r²SCAN+rVV10": {"on_each_member's_sign": {"agree": 3, "disagree": 0}, "on_each_pair's_order": {"agree": 0, "disagree": 0, "too_close_to_tell": 3}, "mean_difference": 0.0, "mean_absolute_difference_as_percent_of_the_mean_size": 0.0, "mean_absolute_difference_in_changes_between_members_as_percent_of_their_mean_size": null}, "ωB97M-V against r²SCAN+rVV10": {"on_each_member's_sign": {"agree": 3, "disagree": 0}, "on_each_pair's_order": {"agree": 0, "disagree": 0, "too_close_to_tell": 3}, "mean_difference": 0.00333, "mean_absolute_difference_as_percent_of_the_mean_size": 1.8, "mean_absolute_difference_in_changes_between_members_as_percent_of_their_mean_size": null}, "RPBE against r²SCAN+rVV10": {"on_each_member's_sign": {"agree": 0, "disagree": 1, "too_close_to_tell": 2}, "on_each_pair's_order": {"agree": 0, "disagree": 0, "too_close_to_tell": 3}, "mean_difference": 0.213, "mean_absolute_difference_as_percent_of_the_mean_size": 112.3, "mean_absolute_difference_in_changes_between_members_as_percent_of_their_mean_size": null}, "CCSD(T) on a cluster against r²SCAN+rVV10": {"on_each_member's_sign": {"agree": 2, "disagree": 0}, "on_each_pair's_order": {"agree": 0, "disagree": 0, "too_close_to_tell": 1}, "mean_difference": 0.01, "mean_absolute_difference_as_percent_of_the_mean_size": 5.1, "mean_absolute_difference_in_changes_between_members_as_percent_of_their_mean_size": null}}}, {"quantity": "the reaction energy, in eV", "methods_and_checks": [{"for": ["0, (*Si)₃SiCl, bond to *Si (a back bond)"], "about": "Plane-wave PAW DFT on slabs in the DFT code, with no zero-point terms. A learned potential proposed the structures, r²SCAN+rVV10 converged them, and any other method is a single point on those. Where 17 saddles from the same search were set against experiments, mostly for small molecules on silicon and metals, r²SCAN+rVV10's energy from the gas was off by 0.38 eV on average (70% of their mean size), and too low in 16. Against seven measured activation energies of eliminations from silanes, halodisilanes and germanes in the gas, r²SCAN+rVV10 with zero-point terms was off by 0.18 eV on average (8%), and missed our mark on the changes between like reactions (0.28 eV off, or about 100% of their mean size). On those molecules ωB97M-V (7%) and CCSD(T) (5%) met our marks. The highest step of one atom's removal didn't predict the measured activation energies of eight whole etches of Si and SiO₂, and missed our mark. Three of those, all by halogens or their atoms, had a stage for which no path to a stable product was found, and the other five were off by 0.8 eV on average (about 80%). RPBE has no dispersion term, so can put a state that dispersion binds, as it does a large adsorbed molecule, far too high. The methods' agreement is therefore also counted without it."}, {"for": ["1, (*Si)₂SiCl₂, bond to *Si (a back bond)", "2, (*Si)SiCl₃, bond to *Si (a back bond)"], "about": "Plane-wave PAW DFT on slabs in the DFT code, with no zero-point terms. A learned potential proposed the structures, r²SCAN+rVV10 converged them, and any other method is a single point on those. Where 17 saddles from the same search were set against experiments, mostly for small molecules on silicon and metals, r²SCAN+rVV10's energy from the gas was off by 0.38 eV on average (70% of their mean size), and too low in 16. Against seven measured activation energies of eliminations from silanes, halodisilanes and germanes in the gas, r²SCAN+rVV10 with zero-point terms was off by 0.18 eV on average (8%), and missed our mark on the changes between like reactions (0.28 eV off, or about 100% of their mean size). On those molecules ωB97M-V (7%) and CCSD(T) (5%) met our marks. The highest step of one atom's removal didn't predict the measured activation energies of eight whole etches of Si and SiO₂, and missed our mark. Three of those, all by halogens or their atoms, had a stage for which no path to a stable product was found, and the other five were off by 0.8 eV on average (about 80%). RPBE has no dispersion term, so can put a state that dispersion binds, as it does a large adsorbed molecule, far too high. The methods' agreement is therefore also counted without it. A value “on a cluster” is a hybrid's on the slab, corrected to the named method on a cluster that is cut from it, and so isn't independent of that hybrid's."}], "members": [{"member": "0, (*Si)₃SiCl, bond to *Si (a back bond)", "note": "Its own record lists a doubt.", "r²SCAN+rVV10": 0.24, "HSE06-D3(BJ)": 0.26, "rev-vdW-DF2": 0.25, "RPBE": 0.86, "ωB97M-V": 0.14}, {"member": "1, (*Si)₂SiCl₂, bond to *Si (a back bond)", "r²SCAN+rVV10": -0.46, "CCSD(T) on a cluster": -0.43, "HSE06-D3(BJ)": -0.36, "rev-vdW-DF2": -0.38, "RPBE": -0.02, "ωB97M-V": -0.55}, {"member": "2, (*Si)SiCl₃, bond to *Si (a back bond)", "note": "Its own record lists a doubt. Earlier steps left its group in a pit, and the value includes the relief of any strain there. It's to the lowest product found. The path's own is -0.52 eV in r²SCAN+rVV10.", "r²SCAN+rVV10": -1.32, "CCSD(T) on a cluster": -1.18, "HSE06-D3(BJ)": -1.03, "rev-vdW-DF2": -1.13, "RPBE": -1.93, "ωB97M-V": -1.21}], "agreement": {"margin": 0.03, "all methods but RPBE and CCSD(T) on a cluster": {"on_each_member's_sign": {"agree": 3, "disagree": 0}, "on_each_pair's_order": {"agree": 3, "disagree": 0}}, "all methods": {"on_each_member's_sign": {"agree": 2, "disagree": 0, "too_close_to_tell": 1}, "on_each_pair's_order": {"agree": 3, "disagree": 0}}, "HSE06-D3(BJ) against r²SCAN+rVV10": {"on_each_member's_sign": {"agree": 3, "disagree": 0}, "on_each_pair's_order": {"agree": 3, "disagree": 0}, "mean_difference": 0.137, "mean_absolute_difference_as_percent_of_the_mean_size": 20.3, "mean_absolute_difference_in_changes_between_members_as_percent_of_their_mean_size": 17.3}, "rev-vdW-DF2 against r²SCAN+rVV10": {"on_each_member's_sign": {"agree": 3, "disagree": 0}, "on_each_pair's_order": {"agree": 3, "disagree": 0}, "mean_difference": 0.0933, "mean_absolute_difference_as_percent_of_the_mean_size": 13.9, "mean_absolute_difference_in_changes_between_members_as_percent_of_their_mean_size": 11.5}, "ωB97M-V against r²SCAN+rVV10": {"on_each_member's_sign": {"agree": 3, "disagree": 0}, "on_each_pair's_order": {"agree": 3, "disagree": 0}, "mean_difference": -0.0267, "mean_absolute_difference_as_percent_of_the_mean_size": 14.9, "mean_absolute_difference_in_changes_between_members_as_percent_of_their_mean_size": 13.5}, "RPBE against r²SCAN+rVV10": {"on_each_member's_sign": {"agree": 2, "disagree": 0, "too_close_to_tell": 1}, "on_each_pair's_order": {"agree": 3, "disagree": 0}, "mean_difference": 0.15, "mean_absolute_difference_as_percent_of_the_mean_size": 82.7, "mean_absolute_difference_in_changes_between_members_as_percent_of_their_mean_size": 78.8}, "CCSD(T) on a cluster against r²SCAN+rVV10": {"on_each_member's_sign": {"agree": 2, "disagree": 0}, "on_each_pair's_order": {"agree": 1, "disagree": 0}, "mean_difference": 0.085, "mean_absolute_difference_as_percent_of_the_mean_size": 9.6, "mean_absolute_difference_in_changes_between_members_as_percent_of_their_mean_size": 12.8}}}]}